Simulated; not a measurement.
{"material": "amorphous Al₂Zn₂O₅ on 4H-SiC", "family": "amorphous insulators on GaN and silicon carbide", "design": {"channel": "4H-SiC", "host": "Al", "guest": "Zn", "share": 0.5, "nitrogen": 0}, "what": "one periodic stack of amorphous Al₂Zn₂O₅ and 4H-SiC(0001), with two interfaces", "formula": "Al28Zn28C120H24O82Si120", "method": "Quenched from the melt with the learned potential PET-MAD, and partly relaxed in r²SCAN with the channel's inner planes held. The barriers use this stack's line-up, HSE06 edges for the channel, and dielectric-dependent PBE0 edges for the vibrating glass. The channel is two mirrored halves, whose backs are capped with hydrogen and face each other across a gap.", "check_against_measurements": {"summary": "Barriers for holes were compared with 18 photoemission values from three groups, mostly of simple oxides on GaN. A change of insulator within one group's values was 0.63 eV off, against 1.03 eV for predicting no change, but among the metal oxides alone it was hardly better than predicting no change. Barriers for electrons failed the same check (1.6 eV off, no better than no change), and oxynitrides, the interface's own dipole and the other properties are unchecked.", "properties": {"barrier for holes": {"bar": "missed, with an error in a change of 0.63 eV, where 0.5 was allowed and predicting no change gives 1.03", "least_change_taken_as_resolved": "0.65 eV"}}, "failed": {"barrier for electrons": "an error in a change of 1.63 eV, against a bar of 0.50 and 1.60 for predicting no change"}}, "known_limit": "Against 12 measured cases on GaN and SiC, ten of this method's conduction edges were within about 0.8 eV, as often high as low. MgO's was about 3 eV too low, and that of an oxide of Al and Ti 1.5 eV too high. So a change in the barrier for electrons between insulators was no better than predicting none.", "caveats": ["By our own rule, a cell is partly crystallised if its cations' strongest Bragg peak is over half a perfect crystal's. Glassy ones have 0.15 to 0.4 of it, and some lie between.", "The hybrid's gaps of these glasses can miss those of real films by about 2 eV either way. Silica's is 9.9 eV against a measured 8.9 (Afanas'ev and Stesmans, 2000), and MgO's barriers on GaN are 2.3 eV for holes and 0.1 for electrons, against a measured 1.2 and 2.8 (Supardan and colleagues, 2019)."], "against_photoemission": "This very pair wasn't compared. In the check's Al₂O₃ on 4H-SiC, the insulator's conduction edge over the channel's valence edge is 0.82 eV below one group's measured value, and the barrier for holes is 0.71 eV above one group's measured value. In the check's Al₂Hf₂O₇ on 4H-SiC, the insulator's conduction edge over the channel's valence edge is 0.24 eV below one group's measured value, and the barrier for holes is 1.01 eV above one group's measured value. This design may miss by another amount.", "quench_ps": 14.1, "partly_crystallised": false, "strongest_bragg_peak_of_the_cations": 0.296, "barriers_ev": {"electrons": -0.723, "holes": 2.879}, "r2scan_gap_at_one_k_point_ev": 1.596, "largest_force_left_ev_angstrom": 0.043, "structure_from_learned_potential": {"lattice_angstrom": [[9.228, 5.328, 0.0], [-9.228, 5.328, 0.0], [0.0, 0.0, 46.673]], "sites_fractional": [["Si", 0.9994, 0.502, 0.5871], ["Si", 0.1669, 0.8353, 0.5876], ["Si", 0.9963, 1.0, 0.5879], ["Si", 0.167, 0.334, 0.587], ["Si", 0.3393, 0.6693, 0.5872], ["Si", 0.3348, 0.1677, 0.5868], ["Si", 0.5022, 0.505, 0.5878], ["Si", 0.6676, 0.8356, 0.5879], ["Si", 0.5035, 0.0042, 0.588], ["Si", 0.6718, 0.3378, 0.5878], ["Si", 0.8334, 0.6719, 0.5878], ["Si", 0.8348, 0.1731, 0.5888], ["C", 0.1692, 0.6679, 0.5747], ["C", 0.3351, 0.001, 0.5739], ["C", 0.1655, 0.1662, 0.5743], ["C", 0.3345, 0.5004, 0.5736], ["C", 0.5029, 0.8368, 0.5742], ["C", 0.5033, 0.3373, 0.5747], ["C", 0.6674, 0.6702, 0.5738], ["C", 0.8322, 0.0041, 0.5747], ["C", 0.6693, 0.1711, 0.5739], ["C", 0.835, 0.5053, 0.574], ["C", 0.9998, 0.8358, 0.5738], ["C", 0.0008, 0.3358, 0.5739], ["Si", 0.1671, 0.6667, 0.5337], ["Si", 0.3336, 0.0, 0.5335], ["Si", 0.1661, 0.1662, 0.5335], ["Si", 0.3335, 0.4999, 0.5333], ["Si", 0.5007, 0.834, 0.5335], ["Si", 0.5008, 0.3342, 0.5337], ["Si", 0.6667, 0.6673, 0.5334], ["Si", 0.8328, 0.0008, 0.5338], ["Si", 0.6672, 0.1675, 0.5336], ["Si", 0.8335, 0.501, 0.5334], ["Si", 0.9998, 0.8338, 0.5335], ["Si", 0.9998, 0.3335, 0.5334], ["C", 0.1667, 0.5, 0.5198], ["C", 0.3333, 0.8333, 0.5198], ["C", 0.1667, 1.0, 0.5198], ["C", 0.3333, 0.3333, 0.5198], ["C", 0.5, 0.6667, 0.5198], ["C", 0.5, 0.1667, 0.5198], ["C", 0.6667, 0.5, 0.5198], ["C", 0.8333, 0.8333, 0.5198], ["C", 0.6667, 1.0, 0.5198], ["C", 0.8333, 0.3333, 0.5198], ["C", 0.0, 0.6667, 0.5198], ["C", 0.0, 0.1667, 0.5198], ["Si", 0.1667, 0.5, 0.4793], ["Si", 0.3333, 0.8333, 0.4793], ["Si", 0.1667, 1.0, 0.4793], ["Si", 0.3333, 0.3333, 0.4793], ["Si", 0.5, 0.6667, 0.4793], ["Si", 0.5, 0.1667, 0.4793], ["Si", 0.6667, 0.5, 0.4793], ["Si", 0.8333, 0.8333, 0.4793], ["Si", 0.6667, 1.0, 0.4793], ["Si", 0.8333, 0.3333, 0.4793], ["Si", 0.0, 0.6667, 0.4793], ["Si", 0.0, 0.1667, 0.4793], ["C", 0.1667, 0.6667, 0.4657], ["C", 0.3333, 0.0, 0.4657], ["C", 0.1667, 0.1667, 0.4657], ["C", 0.3333, 0.5, 0.4657], ["C", 0.5, 0.8333, 0.4657], ["C", 0.5, 0.3333, 0.4657], ["C", 0.6667, 0.6667, 0.4657], ["C", 0.8333, 0.0, 0.4657], ["C", 0.6667, 0.1667, 0.4657], ["C", 0.8333, 0.5, 0.4657], ["C", 0.0, 0.8333, 0.4657], ["C", 0.0, 0.3333, 0.4657], ["Si", 0.1667, 0.6667, 0.4253], ["Si", 0.3333, 0.0, 0.4253], ["Si", 0.1667, 0.1667, 0.4253], ["Si", 0.3333, 0.5, 0.4253], ["Si", 0.5, 0.8333, 0.4253], ["Si", 0.5, 0.3333, 0.4253], ["Si", 0.6667, 0.6667, 0.4253], ["Si", 0.8333, 0.0, 0.4253], ["Si", 0.6667, 0.1667, 0.4253], ["Si", 0.8333, 0.5, 0.4253], ["Si", 0.0, 0.8333, 0.4253], ["Si", 0.0, 0.3333, 0.4253], ["C", 1.0, 0.5, 0.4119], ["C", 0.1667, 0.8333, 0.4119], ["C", 0.0, 0.0, 0.4119], ["C", 0.1667, 0.3333, 0.4119], ["C", 0.3333, 0.6667, 0.4119], ["C", 0.3333, 0.1667, 0.4119], ["C", 0.5, 0.5, 0.4119], ["C", 0.6667, 0.8333, 0.4119], ["C", 0.5, 1.0, 0.4119], ["C", 0.6667, 0.3333, 0.4119], ["C", 0.8333, 0.6667, 0.4119], ["C", 0.8333, 0.1667, 0.4119], ["Si", 1.0, 0.5, 0.3714], ["Si", 0.1667, 0.8333, 0.3714], ["Si", 0.0, 0.0, 0.3714], ["Si", 0.1667, 0.3333, 0.3714], ["Si", 0.3333, 0.6667, 0.3714], ["Si", 0.3333, 0.1667, 0.3714], ["Si", 0.5, 0.5, 0.3714], ["Si", 0.6667, 0.8333, 0.3714], ["Si", 0.5, 1.0, 0.3714], ["Si", 0.6667, 0.3333, 0.3714], ["Si", 0.8333, 0.6667, 0.3714], ["Si", 0.8333, 0.1667, 0.3714], ["C", 0.1667, 0.6667, 0.3579], ["C", 0.3333, 0.0, 0.3579], ["C", 0.1667, 0.1667, 0.3579], ["C", 0.3333, 0.5, 0.3579], ["C", 0.5, 0.8333, 0.3579], ["C", 0.5, 0.3333, 0.3579], ["C", 0.6667, 0.6667, 0.3579], ["C", 0.8333, 0.0, 0.3579], ["C", 0.6667, 0.1667, 0.3579], ["C", 0.8333, 0.5, 0.3579], ["C", 0.0, 0.8333, 0.3579], ["C", 0.0, 0.3333, 0.3579], ["H", 0.1667, 0.6667, 0.3349], ["H", 0.3333, 0.0, 0.3349], ["H", 0.1667, 0.1667, 0.3349], ["H", 0.3333, 0.5, 0.3349], ["H", 0.5, 0.8333, 0.3349], ["H", 0.5, 0.3333, 0.3349], ["H", 0.6667, 0.6667, 0.3349], ["H", 0.8333, 0.0, 0.3349], ["H", 0.6667, 0.1667, 0.3349], ["H", 0.8333, 0.5, 0.3349], ["H", 0.0, 0.8333, 0.3349], ["H", 0.0, 0.3333, 0.3349], ["Si", 0.9999, 0.5023, 0.0009], ["Si", 0.17, 0.8377, 0.0003], ["Si", 0.9986, 0.0036, 0.0009], ["Si", 0.1686, 0.3363, 0.0007], ["Si", 0.3347, 0.6726, 0.9997], ["Si", 0.3363, 0.1683, 0.9989], ["Si", 0.5013, 0.5074, 0.9988], ["Si", 0.6644, 0.8327, 0.0002], ["Si", 0.5015, 0.0008, 0.0003], ["Si", 0.6687, 0.3396, 0.0001], ["Si", 0.839, 0.6736, 0.9994], ["Si", 0.8359, 0.169, 1.0], ["C", 0.1673, 0.669, 0.0131], ["C", 0.3358, 0.0031, 0.0136], ["C", 0.1689, 0.1695, 0.013], ["C", 0.3343, 0.5043, 0.013], ["C", 0.5005, 0.8347, 0.0141], ["C", 0.5008, 0.3386, 0.0125], ["C", 0.6693, 0.6688, 0.0128], ["C", 0.8306, 0.0012, 0.0135], ["C", 0.6692, 0.1709, 0.0126], ["C", 0.8351, 0.505, 0.0134], ["C", 0.003, 0.8381, 0.0136], ["C", 0.0013, 0.3355, 0.0137], ["Si", 0.167, 0.6671, 0.0539], ["Si", 0.3336, 0.0007, 0.0539], ["Si", 0.1674, 0.1671, 0.0538], ["Si", 0.3337, 0.5009, 0.0538], ["Si", 0.5, 0.8334, 0.0541], ["Si", 0.5, 0.3345, 0.0534], ["Si", 0.667, 0.6666, 0.0536], ["Si", 0.8324, 0.0001, 0.054], ["Si", 0.6671, 0.1673, 0.0537], ["Si", 0.8334, 0.501, 0.054], ["Si", 0.0005, 0.834, 0.054], ["Si", 0.0001, 0.3335, 0.0542], ["C", 0.1667, 0.5, 0.0673], ["C", 0.3333, 0.8333, 0.0673], ["C", 0.1667, 1.0, 0.0673], ["C", 0.3333, 0.3333, 0.0673], ["C", 0.5, 0.6667, 0.0673], ["C", 0.5, 0.1667, 0.0673], ["C", 0.6667, 0.5, 0.0673], ["C", 0.8333, 0.8333, 0.0673], ["C", 0.6667, 1.0, 0.0673], ["C", 0.8333, 0.3333, 0.0673], ["C", 0.0, 0.6667, 0.0673], ["C", 0.0, 0.1667, 0.0673], ["Si", 0.1667, 0.5, 0.1079], ["Si", 0.3333, 0.8333, 0.1079], ["Si", 0.1667, 1.0, 0.1079], ["Si", 0.3333, 0.3333, 0.1079], ["Si", 0.5, 0.6667, 0.1079], ["Si", 0.5, 0.1667, 0.1079], ["Si", 0.6667, 0.5, 0.1079], ["Si", 0.8333, 0.8333, 0.1079], ["Si", 0.6667, 1.0, 0.1079], ["Si", 0.8333, 0.3333, 0.1079], ["Si", 0.0, 0.6667, 0.1079], ["Si", 0.0, 0.1667, 0.1079], ["C", 0.1667, 0.6667, 0.1214], ["C", 0.3333, 0.0, 0.1214], ["C", 0.1667, 0.1667, 0.1214], ["C", 0.3333, 0.5, 0.1214], ["C", 0.5, 0.8333, 0.1214], ["C", 0.5, 0.3333, 0.1214], ["C", 0.6667, 0.6667, 0.1214], ["C", 0.8333, 0.0, 0.1214], ["C", 0.6667, 0.1667, 0.1214], ["C", 0.8333, 0.5, 0.1214], ["C", 0.0, 0.8333, 0.1214], ["C", 0.0, 0.3333, 0.1214], ["Si", 0.1667, 0.6667, 0.1619], ["Si", 0.3333, 0.0, 0.1619], ["Si", 0.1667, 0.1667, 0.1619], ["Si", 0.3333, 0.5, 0.1619], ["Si", 0.5, 0.8333, 0.1619], ["Si", 0.5, 0.3333, 0.1619], ["Si", 0.6667, 0.6667, 0.1619], ["Si", 0.8333, 0.0, 0.1619], ["Si", 0.6667, 0.1667, 0.1619], ["Si", 0.8333, 0.5, 0.1619], ["Si", 0.0, 0.8333, 0.1619], ["Si", 0.0, 0.3333, 0.1619], ["C", 1.0, 0.5, 0.1752], ["C", 0.1667, 0.8333, 0.1752], ["C", 0.0, 0.0, 0.1752], ["C", 0.1667, 0.3333, 0.1752], ["C", 0.3333, 0.6667, 0.1752], ["C", 0.3333, 0.1667, 0.1752], ["C", 0.5, 0.5, 0.1752], ["C", 0.6667, 0.8333, 0.1752], ["C", 0.5, 1.0, 0.1752], ["C", 0.6667, 0.3333, 0.1752], ["C", 0.8333, 0.6667, 0.1752], ["C", 0.8333, 0.1667, 0.1752], ["Si", 1.0, 0.5, 0.2158], ["Si", 0.1667, 0.8333, 0.2158], ["Si", 0.0, 0.0, 0.2158], ["Si", 0.1667, 0.3333, 0.2158], ["Si", 0.3333, 0.6667, 0.2158], ["Si", 0.3333, 0.1667, 0.2158], ["Si", 0.5, 0.5, 0.2158], ["Si", 0.6667, 0.8333, 0.2158], ["Si", 0.5, 1.0, 0.2158], ["Si", 0.6667, 0.3333, 0.2158], ["Si", 0.8333, 0.6667, 0.2158], ["Si", 0.8333, 0.1667, 0.2158], ["C", 0.1667, 0.6667, 0.2293], ["C", 0.3333, 0.0, 0.2293], ["C", 0.1667, 0.1667, 0.2293], ["C", 0.3333, 0.5, 0.2293], ["C", 0.5, 0.8333, 0.2293], ["C", 0.5, 0.3333, 0.2293], ["C", 0.6667, 0.6667, 0.2293], ["C", 0.8333, 0.0, 0.2293], ["C", 0.6667, 0.1667, 0.2293], ["C", 0.8333, 0.5, 0.2293], ["C", 0.0, 0.8333, 0.2293], ["C", 0.0, 0.3333, 0.2293], ["H", 0.1667, 0.6667, 0.2522], ["H", 0.3333, 0.0, 0.2522], ["H", 0.1667, 0.1667, 0.2522], ["H", 0.3333, 0.5, 0.2522], ["H", 0.5, 0.8333, 0.2522], ["H", 0.5, 0.3333, 0.2522], ["H", 0.6667, 0.6667, 0.2522], ["H", 0.8333, 0.0, 0.2522], ["H", 0.6667, 0.1667, 0.2522], ["H", 0.8333, 0.5, 0.2522], ["H", 0.0, 0.8333, 0.2522], ["H", 0.0, 0.3333, 0.2522], ["O", 0.5509, 0.8274, 0.9159], ["Al", 0.3371, 0.8342, 0.6777], ["O", 0.3646, 0.6623, 0.7598], ["Al", 0.8313, 0.8405, 0.6469], ["O", 0.1772, 0.1632, 0.6689], ["Al", 0.1963, 0.5522, 0.899], ["O", 0.3368, 0.168, 0.6217], ["Zn", 0.1112, 0.3466, 0.779], ["O", 0.0227, 0.3929, 0.9135], ["Zn", 0.8294, 0.5142, 0.9441], ["O", 0.5731, 0.5943, 0.7989], ["Al", 0.4288, 0.6204, 0.7901], ["Zn", 0.8327, 0.3212, 0.7559], ["O", 0.2147, 0.505, 0.7175], ["Al", 0.4978, 0.6735, 0.6483], ["Zn", 0.454, 0.4716, 0.8928], ["Al", 0.6701, 0.8117, 0.8872], ["O", 0.9706, 0.0321, 0.8522], ["O", 0.1713, 0.8364, 0.9651], ["Zn", 0.5237, 0.363, 0.7366], ["O", 0.206, 0.7274, 0.9004], ["O", 0.3457, 0.1744, 0.964], ["Zn", 0.0034, 0.8906, 0.7059], ["O", 0.8439, 0.5038, 0.67], ["Al", 0.1691, 0.6054, 0.746], ["Zn", 0.3415, 0.1657, 0.6912], ["O", 0.1373, 0.1892, 0.7747], ["Zn", 0.3618, 0.3192, 0.7979], ["Al", 0.3436, 0.4559, 0.7057], ["O", 0.0336, 0.4501, 0.7659], ["O", 0.7127, 0.1797, 0.914], ["O", 0.9597, 0.8887, 0.7945], ["Al", 0.1474, 0.1367, 0.7394], ["O", 0.668, 0.6906, 0.6684], ["O", 0.2579, 0.0106, 0.8731], ["Zn", 0.8466, 0.8434, 0.8259], ["O", 0.6529, 0.8201, 0.9649], ["O", 0.839, 0.1894, 0.6243], ["O", 0.5135, 0.1465, 0.828], ["O", 0.1616, 0.3389, 0.9647], ["Al", 0.1648, 0.811, 0.8708], ["O", 0.4348, 0.5016, 0.8528], ["Al", 0.8545, 0.5451, 0.7073], ["O", 0.7008, 0.7524, 0.8513], ["O", 0.4854, 0.2872, 0.7749], ["O", 0.9896, 0.4846, 0.9654], ["O", 0.1574, 0.8328, 0.6222], ["Zn", 0.5577, 0.1742, 0.9445], ["Al", 0.3455, 0.9735, 0.7399], ["Al", 0.6543, 0.208, 0.7069], ["O", 0.84, 0.2879, 0.8597], ["O", 0.0245, 0.5775, 0.7187], ["Zn", 0.6569, 0.0028, 0.65], ["O", 0.65, 0.9631, 0.8714], ["Al", 0.3062, 0.5436, 0.8386], ["O", 0.492, 0.8203, 0.6693], ["Zn", 0.0065, 0.6806, 0.6471], ["O", 0.3462, 0.6892, 0.9643], ["Al", 0.0954, 0.5121, 0.6919], ["O", 0.8333, 0.6915, 0.718], ["O", 0.725, 0.3829, 0.7249], ["Zn", 0.0274, 0.8672, 0.9467], ["O", 0.4288, 0.9962, 0.7744], ["O", 0.5066, 0.5181, 0.6233], ["O", 0.8254, 0.4884, 0.9028], ["O", 0.6586, 0.6363, 0.8993], ["Zn", 0.3132, 0.8149, 0.7994], ["O", 0.9729, 0.7724, 0.8752], ["O", 0.3454, 0.5473, 0.9166], ["O", 0.1782, 0.6644, 0.6689], ["O", 0.8593, 0.1767, 0.964], ["Al", 0.8383, 0.3418, 0.6476], ["O", 0.6858, 0.1963, 0.6703], ["O", 0.8275, 0.681, 0.6233], ["O", 0.9832, 0.9992, 0.9662], ["Al", 0.8136, 0.0258, 0.7093], ["O", 0.3413, 0.835, 0.7174], ["Zn", 0.3371, 0.3331, 0.6462], ["O", 0.7641, 0.1488, 0.7245], ["Zn", 0.054, 0.8266, 0.7707], ["O", 0.2711, 0.1641, 0.8251], ["Al", 0.9956, 0.9517, 0.8853], ["O", 0.9988, 0.3601, 0.6697], ["Al", 0.7907, 0.605, 0.8806], ["Al", 0.54, 0.1694, 0.7898], ["Al", 0.3065, 0.0958, 0.9067], ["Al", 0.8474, 0.3357, 0.8958], ["O", 0.73, 0.2664, 0.7916], ["Al", 0.6751, 0.6914, 0.7066], ["Zn", 0.4997, 0.1637, 0.6457], ["O", 0.8583, 0.6831, 0.9641], ["Zn", 0.8172, 0.9803, 0.944], ["Zn", 0.6609, 0.4966, 0.6496], ["O", 0.9781, 0.049, 0.7229], ["O", 0.1179, 0.9996, 0.9151], ["Zn", 0.1781, 0.5104, 0.64], ["O", 0.6752, 0.3494, 0.9648], ["O", 0.5162, 0.014, 0.6226], ["O", 0.4277, 0.0248, 0.9141], ["O", 0.3854, 0.2827, 0.9093], ["Al", 0.009, 0.3425, 0.95], ["O", 0.1663, 0.3341, 0.6224], ["O", 0.3284, 0.992, 0.6707], ["Zn", 0.0113, 0.1758, 0.6533], ["O", 0.4749, 0.1373, 0.7212], ["Zn", 0.3207, 0.8413, 0.9403], ["O", 0.295, 0.2837, 0.7222], ["O", 0.9901, 0.4954, 0.6227], ["O", 0.4889, 0.5243, 0.9633], ["O", 0.3569, 0.5119, 0.6695], ["Zn", 0.722, 0.3253, 0.8326], ["Al", 0.5812, 0.003, 0.9023], ["O", 0.5004, 0.9962, 0.9657], ["O", 0.8273, 0.0012, 0.6712], ["Zn", 0.1665, 0.9966, 0.6458], ["Zn", 0.3333, 0.3361, 0.9455], ["O", 0.6686, 0.8284, 0.624], ["O", 0.1791, 0.5172, 0.863], ["O", 0.6793, 0.8474, 0.7211], ["O", 0.9792, 0.8371, 0.6673], ["O", 0.5213, 0.5406, 0.721], ["O", 0.1778, 0.983, 0.7384], ["O", 0.2784, 0.4462, 0.8044], ["O", 0.7123, 0.5041, 0.8478], ["O", 0.1746, 0.752, 0.7666], ["Zn", 0.0849, 0.0753, 0.8109], ["Al", 0.4843, 0.679, 0.943], ["Zn", 0.4869, 0.7908, 0.7294], ["Zn", 0.8381, 0.1082, 0.8578], ["O", 0.8428, 0.93, 0.9048], ["Al", 0.3318, 0.0524, 0.8382], ["O", 0.356, 0.6642, 0.6221], ["O", 0.3957, 0.7097, 0.8188], ["O", 0.5012, 0.3279, 0.6698], ["Al", 0.6019, 0.5763, 0.835], ["O", 0.6889, 0.3449, 0.6233], ["O", 0.9767, 0.9897, 0.6231], ["O", 0.2317, 0.8556, 0.834]]}, "structure_after_r2scan": {"lattice_angstrom": [[9.228, 5.328, 0.0], [-9.228, 5.328, 0.0], [0.0, 0.0, 46.673]], "sites_fractional": [["Si", 0.9978, 0.4988, 0.5868], ["Si", 0.1653, 0.8322, 0.5875], ["Si", 0.9949, 0.9969, 0.5876], ["Si", 0.1656, 0.331, 0.5867], ["Si", 0.3377, 0.6662, 0.5871], ["Si", 0.3331, 0.1644, 0.5867], ["Si", 0.5003, 0.5015, 0.5875], ["Si", 0.6658, 0.832, 0.5876], ["Si", 0.5016, 0.0008, 0.5877], ["Si", 0.6698, 0.3344, 0.5875], ["Si", 0.8318, 0.6685, 0.5874], ["Si", 0.8333, 0.1696, 0.5883], ["C", 0.1678, 0.6653, 0.5747], ["C", 0.3335, 0.9982, 0.5739], ["C", 0.1643, 0.1635, 0.5742], ["C", 0.3331, 0.4979, 0.5735], ["C", 0.5014, 0.8339, 0.5741], ["C", 0.5015, 0.3342, 0.5747], ["C", 0.6659, 0.6671, 0.5737], ["C", 0.8309, 0.001, 0.5747], ["C", 0.6677, 0.168, 0.5738], ["C", 0.8334, 0.5022, 0.5739], ["C", 0.9987, 0.8331, 0.5737], ["C", 0.9996, 0.3331, 0.5738], ["Si", 0.1669, 0.6663, 0.5337], ["Si", 0.3333, 0.9995, 0.5335], ["Si", 0.1659, 0.1656, 0.5335], ["Si", 0.3333, 0.4994, 0.5332], ["Si", 0.5004, 0.8335, 0.5335], ["Si", 0.5005, 0.3337, 0.5337], ["Si", 0.6665, 0.6668, 0.5333], ["Si", 0.8325, 0.0002, 0.5337], ["Si", 0.667, 0.1669, 0.5335], ["Si", 0.8332, 0.5005, 0.5334], ["Si", 0.9996, 0.8333, 0.5334], ["Si", 0.9997, 0.3331, 0.5333], ["C", 0.1667, 0.5, 0.5198], ["C", 0.3333, 0.8333, 0.5198], ["C", 0.1667, 1.0, 0.5198], ["C", 0.3333, 0.3333, 0.5198], ["C", 0.5, 0.6667, 0.5198], ["C", 0.5, 0.1667, 0.5198], ["C", 0.6667, 0.5, 0.5198], ["C", 0.8333, 0.8333, 0.5198], ["C", 0.6667, 1.0, 0.5198], ["C", 0.8333, 0.3333, 0.5198], ["C", 0.0, 0.6667, 0.5198], ["C", 0.0, 0.1667, 0.5198], ["Si", 0.1667, 0.5, 0.4793], ["Si", 0.3333, 0.8333, 0.4793], ["Si", 0.1667, 1.0, 0.4793], ["Si", 0.3333, 0.3333, 0.4793], ["Si", 0.5, 0.6667, 0.4793], ["Si", 0.5, 0.1667, 0.4793], ["Si", 0.6667, 0.5, 0.4793], ["Si", 0.8333, 0.8333, 0.4793], ["Si", 0.6667, 1.0, 0.4793], ["Si", 0.8333, 0.3333, 0.4793], ["Si", 0.0, 0.6667, 0.4793], ["Si", 0.0, 0.1667, 0.4793], ["C", 0.1667, 0.6667, 0.4657], ["C", 0.3333, 0.0, 0.4657], ["C", 0.1667, 0.1667, 0.4657], ["C", 0.3333, 0.5, 0.4657], ["C", 0.5, 0.8333, 0.4657], ["C", 0.5, 0.3333, 0.4657], ["C", 0.6667, 0.6667, 0.4657], ["C", 0.8333, 0.0, 0.4657], ["C", 0.6667, 0.1667, 0.4657], ["C", 0.8333, 0.5, 0.4657], ["C", 0.0, 0.8333, 0.4657], ["C", 0.0, 0.3333, 0.4657], ["Si", 0.1667, 0.6667, 0.4253], ["Si", 0.3333, 0.0, 0.4253], ["Si", 0.1667, 0.1667, 0.4253], ["Si", 0.3333, 0.5, 0.4253], ["Si", 0.5, 0.8333, 0.4253], ["Si", 0.5, 0.3333, 0.4253], ["Si", 0.6667, 0.6667, 0.4253], ["Si", 0.8333, 0.0, 0.4253], ["Si", 0.6667, 0.1667, 0.4253], ["Si", 0.8333, 0.5, 0.4253], ["Si", 0.0, 0.8333, 0.4253], ["Si", 0.0, 0.3333, 0.4253], ["C", 1.0, 0.5, 0.4119], ["C", 0.1667, 0.8333, 0.4119], ["C", 0.0, 0.0, 0.4119], ["C", 0.1667, 0.3333, 0.4119], ["C", 0.3333, 0.6667, 0.4119], ["C", 0.3333, 0.1667, 0.4119], ["C", 0.5, 0.5, 0.4119], ["C", 0.6667, 0.8333, 0.4119], ["C", 0.5, 1.0, 0.4119], ["C", 0.6667, 0.3333, 0.4119], ["C", 0.8333, 0.6667, 0.4119], ["C", 0.8333, 0.1667, 0.4119], ["Si", 1.0, 0.5, 0.3714], ["Si", 0.1667, 0.8333, 0.3714], ["Si", 0.0, 0.0, 0.3714], ["Si", 0.1667, 0.3333, 0.3714], ["Si", 0.3333, 0.6667, 0.3714], ["Si", 0.3333, 0.1667, 0.3714], ["Si", 0.5, 0.5, 0.3714], ["Si", 0.6667, 0.8333, 0.3714], ["Si", 0.5, 1.0, 0.3714], ["Si", 0.6667, 0.3333, 0.3714], ["Si", 0.8333, 0.6667, 0.3714], ["Si", 0.8333, 0.1667, 0.3714], ["C", 0.1667, 0.6667, 0.3579], ["C", 0.3333, 0.0, 0.3579], ["C", 0.1667, 0.1667, 0.3579], ["C", 0.3333, 0.5, 0.3579], ["C", 0.5, 0.8333, 0.3579], ["C", 0.5, 0.3333, 0.3579], ["C", 0.6667, 0.6667, 0.3579], ["C", 0.8333, 0.0, 0.3579], ["C", 0.6667, 0.1667, 0.3579], ["C", 0.8333, 0.5, 0.3579], ["C", 0.0, 0.8333, 0.3579], ["C", 0.0, 0.3333, 0.3579], ["H", 0.1667, 0.6667, 0.3349], ["H", 0.3333, 0.0, 0.3349], ["H", 0.1667, 0.1667, 0.3349], ["H", 0.3333, 0.5, 0.3349], ["H", 0.5, 0.8333, 0.3349], ["H", 0.5, 0.3333, 0.3349], ["H", 0.6667, 0.6667, 0.3349], ["H", 0.8333, 0.0, 0.3349], ["H", 0.6667, 0.1667, 0.3349], ["H", 0.8333, 0.5, 0.3349], ["H", 0.0, 0.8333, 0.3349], ["H", 0.0, 0.3333, 0.3349], ["Si", 0.9989, 0.4988, 0.0006], ["Si", 0.1687, 0.8342, 0.0002], ["Si", 0.9972, 0.0005, 0.0004], ["Si", 0.1677, 0.333, 0.0007], ["Si", 0.3338, 0.6687, 0.9997], ["Si", 0.3343, 0.1644, 0.9989], ["Si", 0.5002, 0.5032, 0.9987], ["Si", 0.6626, 0.8291, 0.9999], ["Si", 0.5002, 0.9973, 0.0004], ["Si", 0.6666, 0.335, 0.9996], ["Si", 0.8374, 0.6698, 0.999], ["Si", 0.8341, 0.1651, 0.9999], ["C", 0.1662, 0.6657, 0.013], ["C", 0.3345, 0.9998, 0.0136], ["C", 0.1672, 0.1662, 0.0129], ["C", 0.3335, 0.5012, 0.013], ["C", 0.4994, 0.8315, 0.014], ["C", 0.4997, 0.3352, 0.0123], ["C", 0.6683, 0.6658, 0.0126], ["C", 0.8294, 0.9979, 0.0133], ["C", 0.6679, 0.1677, 0.0126], ["C", 0.8336, 0.5013, 0.013], ["C", 0.0017, 0.8352, 0.0132], ["C", 0.0003, 0.3325, 0.0136], ["Si", 0.1668, 0.6665, 0.0538], ["Si", 0.3333, 0.0001, 0.0538], ["Si", 0.167, 0.1664, 0.0537], ["Si", 0.3335, 0.5003, 0.0537], ["Si", 0.4998, 0.8328, 0.0541], ["Si", 0.4998, 0.3339, 0.0533], ["Si", 0.6669, 0.6661, 0.0535], ["Si", 0.832, 0.9994, 0.0539], ["Si", 0.6669, 0.1668, 0.0536], ["Si", 0.8331, 0.5004, 0.0538], ["Si", 0.0003, 0.8336, 0.0538], ["Si", 0.9999, 0.333, 0.0541], ["C", 0.1667, 0.5, 0.0673], ["C", 0.3333, 0.8333, 0.0673], ["C", 0.1667, 1.0, 0.0673], ["C", 0.3333, 0.3333, 0.0673], ["C", 0.5, 0.6667, 0.0673], ["C", 0.5, 0.1667, 0.0673], ["C", 0.6667, 0.5, 0.0673], ["C", 0.8333, 0.8333, 0.0673], ["C", 0.6667, 1.0, 0.0673], ["C", 0.8333, 0.3333, 0.0673], ["C", 0.0, 0.6667, 0.0673], ["C", 0.0, 0.1667, 0.0673], ["Si", 0.1667, 0.5, 0.1079], ["Si", 0.3333, 0.8333, 0.1079], ["Si", 0.1667, 1.0, 0.1079], ["Si", 0.3333, 0.3333, 0.1079], ["Si", 0.5, 0.6667, 0.1079], ["Si", 0.5, 0.1667, 0.1079], ["Si", 0.6667, 0.5, 0.1079], ["Si", 0.8333, 0.8333, 0.1079], ["Si", 0.6667, 1.0, 0.1079], ["Si", 0.8333, 0.3333, 0.1079], ["Si", 0.0, 0.6667, 0.1079], ["Si", 0.0, 0.1667, 0.1079], ["C", 0.1667, 0.6667, 0.1214], ["C", 0.3333, 0.0, 0.1214], ["C", 0.1667, 0.1667, 0.1214], ["C", 0.3333, 0.5, 0.1214], ["C", 0.5, 0.8333, 0.1214], ["C", 0.5, 0.3333, 0.1214], ["C", 0.6667, 0.6667, 0.1214], ["C", 0.8333, 0.0, 0.1214], ["C", 0.6667, 0.1667, 0.1214], ["C", 0.8333, 0.5, 0.1214], ["C", 0.0, 0.8333, 0.1214], ["C", 0.0, 0.3333, 0.1214], ["Si", 0.1667, 0.6667, 0.1619], ["Si", 0.3333, 0.0, 0.1619], ["Si", 0.1667, 0.1667, 0.1619], ["Si", 0.3333, 0.5, 0.1619], ["Si", 0.5, 0.8333, 0.1619], ["Si", 0.5, 0.3333, 0.1619], ["Si", 0.6667, 0.6667, 0.1619], ["Si", 0.8333, 0.0, 0.1619], ["Si", 0.6667, 0.1667, 0.1619], ["Si", 0.8333, 0.5, 0.1619], ["Si", 0.0, 0.8333, 0.1619], ["Si", 0.0, 0.3333, 0.1619], ["C", 1.0, 0.5, 0.1752], ["C", 0.1667, 0.8333, 0.1752], ["C", 0.0, 0.0, 0.1752], ["C", 0.1667, 0.3333, 0.1752], ["C", 0.3333, 0.6667, 0.1752], ["C", 0.3333, 0.1667, 0.1752], ["C", 0.5, 0.5, 0.1752], ["C", 0.6667, 0.8333, 0.1752], ["C", 0.5, 1.0, 0.1752], ["C", 0.6667, 0.3333, 0.1752], ["C", 0.8333, 0.6667, 0.1752], ["C", 0.8333, 0.1667, 0.1752], ["Si", 1.0, 0.5, 0.2158], ["Si", 0.1667, 0.8333, 0.2158], ["Si", 0.0, 0.0, 0.2158], ["Si", 0.1667, 0.3333, 0.2158], ["Si", 0.3333, 0.6667, 0.2158], ["Si", 0.3333, 0.1667, 0.2158], ["Si", 0.5, 0.5, 0.2158], ["Si", 0.6667, 0.8333, 0.2158], ["Si", 0.5, 1.0, 0.2158], ["Si", 0.6667, 0.3333, 0.2158], ["Si", 0.8333, 0.6667, 0.2158], ["Si", 0.8333, 0.1667, 0.2158], ["C", 0.1667, 0.6667, 0.2293], ["C", 0.3333, 0.0, 0.2293], ["C", 0.1667, 0.1667, 0.2293], ["C", 0.3333, 0.5, 0.2293], ["C", 0.5, 0.8333, 0.2293], ["C", 0.5, 0.3333, 0.2293], ["C", 0.6667, 0.6667, 0.2293], ["C", 0.8333, 0.0, 0.2293], ["C", 0.6667, 0.1667, 0.2293], ["C", 0.8333, 0.5, 0.2293], ["C", 0.0, 0.8333, 0.2293], ["C", 0.0, 0.3333, 0.2293], ["H", 0.1667, 0.6667, 0.2522], ["H", 0.3333, 0.0, 0.2522], ["H", 0.1667, 0.1667, 0.2522], ["H", 0.3333, 0.5, 0.2522], ["H", 0.5, 0.8333, 0.2522], ["H", 0.5, 0.3333, 0.2522], ["H", 0.6667, 0.6667, 0.2522], ["H", 0.8333, 0.0, 0.2522], ["H", 0.6667, 0.1667, 0.2522], ["H", 0.8333, 0.5, 0.2522], ["H", 0.0, 0.8333, 0.2522], ["H", 0.0, 0.3333, 0.2522], ["O", 0.5463, 0.8084, 0.9145], ["Al", 0.3323, 0.8246, 0.6774], ["O", 0.3585, 0.6449, 0.7595], ["Al", 0.8272, 0.8324, 0.6464], ["O", 0.1728, 0.1566, 0.6685], ["Al", 0.1921, 0.531, 0.8986], ["O", 0.3339, 0.1623, 0.6216], ["Zn", 0.1015, 0.3206, 0.779], ["O", 0.0179, 0.3756, 0.9136], ["Zn", 0.8299, 0.507, 0.9442], ["O", 0.5842, 0.6012, 0.7993], ["Al", 0.421, 0.5971, 0.7894], ["Zn", 0.8229, 0.2975, 0.7554], ["O", 0.2095, 0.4899, 0.7174], ["Al", 0.4936, 0.6638, 0.6481], ["Zn", 0.4505, 0.4546, 0.8928], ["Al", 0.6683, 0.7976, 0.8846], ["O", 0.9794, 0.0338, 0.8545], ["O", 0.1691, 0.83, 0.965], ["Zn", 0.5193, 0.346, 0.7366], ["O", 0.2004, 0.7042, 0.8996], ["O", 0.3406, 0.1664, 0.964], ["Zn", 0.9958, 0.8737, 0.7056], ["O", 0.8397, 0.4932, 0.6697], ["Al", 0.1572, 0.5816, 0.7464], ["Zn", 0.3347, 0.1554, 0.6906], ["O", 0.121, 0.1599, 0.7753], ["Zn", 0.3252, 0.2629, 0.7948], ["Al", 0.3363, 0.438, 0.7055], ["O", 0.0241, 0.4228, 0.7655], ["O", 0.7071, 0.1608, 0.9134], ["O", 0.9368, 0.8647, 0.7908], ["Al", 0.1355, 0.116, 0.7395], ["O", 0.6635, 0.6797, 0.6681], ["O", 0.257, 0.9916, 0.8727], ["Zn", 0.762, 0.7826, 0.808], ["O", 0.649, 0.8138, 0.9645], ["O", 0.8366, 0.1834, 0.624], ["O", 0.5078, 0.1289, 0.828], ["O", 0.1609, 0.334, 0.9647], ["Al", 0.1602, 0.7913, 0.8713], ["O", 0.4297, 0.4743, 0.8518], ["Al", 0.8499, 0.53, 0.707], ["O", 0.7017, 0.7459, 0.8477], ["O", 0.485, 0.2765, 0.7754], ["O", 0.9889, 0.479, 0.965], ["O", 0.1546, 0.8273, 0.6221], ["Zn", 0.5638, 0.1642, 0.9438], ["Al", 0.343, 0.9642, 0.7391], ["Al", 0.6495, 0.1948, 0.7063], ["O", 0.8357, 0.2721, 0.8599], ["O", 0.019, 0.5607, 0.7187], ["Zn", 0.6525, 0.9929, 0.6492], ["O", 0.6449, 0.9485, 0.8703], ["Al", 0.2988, 0.5135, 0.8379], ["O", 0.4873, 0.8104, 0.6693], ["Zn", 0.0016, 0.6721, 0.6464], ["O", 0.344, 0.6804, 0.9641], ["Al", 0.0935, 0.5008, 0.6916], ["O", 0.8273, 0.6757, 0.7177], ["O", 0.7218, 0.3681, 0.7247], ["Zn", 0.0249, 0.8607, 0.9468], ["O", 0.4163, 0.9774, 0.7743], ["O", 0.5033, 0.5121, 0.6231], ["O", 0.8207, 0.4714, 0.9031], ["O", 0.656, 0.6205, 0.8953], ["Zn", 0.299, 0.786, 0.799], ["O", 0.9711, 0.7558, 0.8757], ["O", 0.3426, 0.5297, 0.9165], ["O", 0.1739, 0.6546, 0.669], ["O", 0.8562, 0.1709, 0.964], ["Al", 0.8347, 0.3337, 0.6472], ["O", 0.682, 0.1865, 0.6698], ["O", 0.8248, 0.6752, 0.623], ["O", 0.9811, 0.9945, 0.9656], ["Al", 0.8046, 0.0079, 0.7087], ["O", 0.3366, 0.8248, 0.7172], ["Zn", 0.333, 0.326, 0.6456], ["O", 0.7553, 0.1309, 0.724], ["Zn", 0.045, 0.8081, 0.7694], ["O", 0.2468, 0.1025, 0.8197], ["Al", 0.9902, 0.9352, 0.8849], ["O", 0.9949, 0.3506, 0.6692], ["Al", 0.7932, 0.5886, 0.8799], ["Al", 0.5315, 0.1505, 0.7898], ["Al", 0.3027, 0.0793, 0.9062], ["Al", 0.8432, 0.3192, 0.8959], ["O", 0.7217, 0.2415, 0.7912], ["Al", 0.6679, 0.6742, 0.7063], ["Zn", 0.4966, 0.1563, 0.6453], ["O", 0.8559, 0.6769, 0.9635], ["Zn", 0.8132, 0.9683, 0.9434], ["Zn", 0.6568, 0.4883, 0.6491], ["O", 0.9681, 0.0293, 0.7225], ["O", 0.1143, 0.9851, 0.9143], ["Zn", 0.1742, 0.5045, 0.6392], ["O", 0.6721, 0.3415, 0.9641], ["O", 0.5128, 0.0075, 0.6224], ["O", 0.4232, 0.0074, 0.9141], ["O", 0.3819, 0.2665, 0.9089], ["Al", 0.007, 0.3344, 0.9505], ["O", 0.1642, 0.3291, 0.6221], ["O", 0.3234, 0.9827, 0.6708], ["Zn", 0.0059, 0.1673, 0.6524], ["O", 0.4717, 0.1279, 0.7212], ["Zn", 0.3204, 0.8326, 0.9416], ["O", 0.2847, 0.2661, 0.723], ["O", 0.9872, 0.4898, 0.6225], ["O", 0.4883, 0.5169, 0.9631], ["O", 0.3535, 0.5022, 0.6697], ["Zn", 0.7161, 0.3014, 0.8324], ["Al", 0.5742, 0.9832, 0.9017], ["O", 0.5, 0.9897, 0.9657], ["O", 0.8216, 0.9888, 0.6707], ["Zn", 0.1618, 0.9893, 0.6454], ["Zn", 0.3319, 0.3266, 0.9453], ["O", 0.6656, 0.8222, 0.6238], ["O", 0.174, 0.484, 0.863], ["O", 0.6704, 0.8294, 0.7209], ["O", 0.9754, 0.8284, 0.6669], ["O", 0.5149, 0.5218, 0.7208], ["O", 0.171, 0.9651, 0.738], ["O", 0.2806, 0.4203, 0.803], ["O", 0.7133, 0.4878, 0.8471], ["O", 0.1561, 0.7213, 0.7679], ["Zn", 0.0483, 0.0244, 0.816], ["Al", 0.4803, 0.6676, 0.943], ["Zn", 0.4766, 0.7729, 0.7283], ["Zn", 0.8378, 0.0933, 0.8591], ["O", 0.8363, 0.9123, 0.9041], ["Al", 0.3263, 0.0212, 0.8378], ["O", 0.3538, 0.6584, 0.622], ["O", 0.3821, 0.6796, 0.8182], ["O", 0.4965, 0.3183, 0.6698], ["Al", 0.6007, 0.5591, 0.8366], ["O", 0.6857, 0.339, 0.6231], ["O", 0.9743, 0.9843, 0.6229], ["O", 0.2286, 0.8258, 0.835]]}, "definitions": "The barrier for holes is the channel's valence edge less the insulator's, and that for electrons is the insulator's conduction edge less the channel's. By our own rule, the glass's valence edge passes over one filled level for every 20 anions, which in oxides usually puts it 0.2 to 0.7 eV under the highest, and with nitrogen can put it further. Its conduction edge passes over up to as many empty levels that are spread over fewer than ten atoms.", "run_times": ["r²SCAN and HSE06 on the channel's crystal (8 atoms): 8 s on 16 vCPUs (Intel Xeon).", "melt, quench and vibrations of the glass with PET-MAD, 6 runs (135 atoms): 1,698 to 4,208 s each on 4 vCPUs (AMD EPYC, Intel Xeon).", "r²SCAN relaxation of the glass in the DFT code, 6 runs (135 atoms): 118 to 865 s each on 16 vCPUs (AMD EPYC, Intel Xeon).", "levels of the glass in the DFT code, once with HSE06 and twice with dielectric-dependent PBE0, 6 runs (135 atoms): 339 to 530 s each on 16 vCPUs (AMD EPYC).", "melt and quench of the insulator on the channel with PET-MAD, 10 runs (306 atoms): 753 to 2,577 s each on 16 vCPUs (AMD EPYC, Intel Xeon).", "r²SCAN relaxation of the stack in the DFT code, 10 runs (402 atoms): 156 to 491 s each on 16 vCPUs (AMD EPYC, Intel Xeon)."]}